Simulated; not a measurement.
{"formula": "BiMnO3", "space_group": "C2/c", "property": "surface energy and work function", "of": {"face": "(0 0 1)", "terminations": ["half a plane of O, with BiO at 0.31 Å beneath it as cut", "half a plane of O, with Mn at 0.85 Å beneath it as cut"]}, "method": {"name": "r²SCAN on a slab", "program": "dft", "known_error": "In our r²SCAN tests on four faces of Fe and Ni, work functions were 0.25 to 1.0 eV too low, and Fe's mean surface energy matched measurement; other magnets' are untested."}, "notes": ["The slab was started in the crystal's magnetic order, and no other was tried at the face.", "The surface stress is rough: in our test on one face of a metal, it went from 0.8 to 1.9 N/m with the mesh and the thickness.", "The moments are sizes, for each element's outermost atoms, however deep those lie. Each is within a sphere whose radius is about 0.4 of its atom's shortest bond, so a change in that bond at the face changes the value by that alone.", "The cut leaves half of one plane on each side, and a face that ends in a whole plane can have very different values.", "The slab's two sides differ, so its energy and stress are their means, and any pair of numbers is in the order of the terminations.", "The slab's atoms weren't shaken in DFT, so any distortion that orders the orbitals at the face may have been missed. In our tests with a U on six faces whose ions have a choice of orbitals, shaking lowered two surface energies, by 12 and 23%.", "The slab is bare and stoichiometric. A learned potential (PET-OMat) chose its cut and starting positions, from which r²SCAN relaxed it, with its middle held. A reconstruction may have been missed, and no other thickness was tried.", "The values leave out spin–orbit coupling.", "The remaining notes are on the crystal's structure and ground state.", "Without a U, r²SCAN can turn an insulating oxide or halide with moments into a metal.", "r²SCAN can give a metal moments that are too large, or that the real one lacks, and can choose the wrong order."], "caution": "Some of these results are doubtful; see the notes after them.", "structure": {"cell": {"a": 9.59, "b": 5.534, "c": 9.67, "beta": 108.15}, "sites": [["Bi", "8f", 0.134, 0.2092, 0.6274], ["Mn", "4c", 0.25, 0.25, 0], ["Mn", "4e", 0, 0.243, 0.25], ["O", "8f", 0.0908, 0.1916, 0.0831], ["O", "8f", 0.1589, 0.4663, 0.3804], ["O", "8f", 0.1499, 0.0375, 0.8422]], "relaxed_in": "r²SCAN", "starting_structure": "a calculated one from the Materials Project", "slab": {"atoms": 80, "thickness_A": 18.4, "surface_cell": {"a": 5.53, "b": 9.59, "gamma": 90.0}}}, "values": {"mean_surface_energy_J_per_m2": 1.12, "work_function_eV": [4.15, 4.31], "mean_tensile_surface_stress_averaged_over_directions_N_per_m": 0.6, "outer_atoms_move_out_from_slab_middle_A": [{"O": -0.12}, {"O": -0.24}], "moment_within_spheres_of_topmost_atoms_μB": [{"Mn": {"least": 2.47, "greatest": 3.11}}, {"Mn": {"least": 3.05, "greatest": 3.67}}], "their_moment_within_spheres_in_the_crystal_μB": [{"Mn": 3.02}, {"Mn": 3.81}]}, "ground_state": {"method": "r²SCAN", "program": "dft", "energy_above_hull_meV_per_atom": 34, "magnetic_order": "ferromagnetic", "kind_of_order_is_decided_in_this_method": false}, "notes_on_the_results": {"notes": ["The cut breaks 11.3 Mn–O (1.93 to 2.11 Å) and 5.7 Bi–O (2.25 Å) bonds per nm², besides 11.3 Bi–O (2.70 to 2.98 Å) contacts, for the two new faces together.", "In r²SCAN+U (U = 1.7 eV on Mn) the crystal has a gap of 0.31 eV. Here it's relaxed and cut without the U, which our slabs keep only for closed shells, or for magnets with a clear gap. The slab's d or f electrons may still have settled in other orbitals than the crystal's, which isn't checked directly.", "Another cut of this face gives 1.15 J/m², as the mean of its two sides.", "Another cut of this face gives 1.15 J/m².", "The remaining notes are on the crystal's structure and ground state.", "A state with opposed spins, which keeps the starting structure's unequal bonds, lies a little higher, and the real crystal may be in it."]}, "run_times": {"this_property": ["The learned potential PET-OMat, first guess at the structure, which DFT may not use (20 atoms): 11 s on 4 vCPUs (AMD EPYC).", "The learned potential PET-OMat, screening and relaxations of candidate slabs, 3 runs (at most 96 atoms): from 2.0 min (1 face) to 11 min (15 faces) on 16 vCPUs (AMD EPYC), summing to 17 min.", "r²SCAN relaxation in a fixed cell, 5 runs (spin-polarised, cell with vacuum): from 4.6 min (60 atoms, 28 k-points, 9 steps) to 13 min (80 atoms, 28 k-points, 10 steps) on 16 vCPUs (AMD EPYC), summing to 37 min.", "r²SCAN single point, 10 runs (spin-polarised): from 2.0 min (20 atoms, 800 k-points) to 11 min (40 atoms, 480 k-points) on 16 vCPUs, summing to 54 min.", "r²SCAN single point with band energies (40 atoms, 100 k-points, bands at 38 k-points, spin-polarised, cell with vacuum): 4.8 min on 16 vCPUs (AMD EPYC).", "Together these used 30 vCPU-hours.", "These runs were for 5 cuts of its faces together."]}}